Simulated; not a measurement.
{"formula": "Rb2NaNiF6", "space_group": "I4/mmm", "property": "magnetic ground state among collinear orders", "method": {"name": "r²SCAN+U (U = 2.4 eV on Ni)", "program": "dft", "known_error": "On oxides and halides with a U in our tests, it told rightly whether a magnet has a net moment or is an antiferromagnet in 158 of 184, missed measured ordered moments by 0.3 μB on average, and gave an order to 10 of 11 that really have none. Its competing phases and elements may have used any of our builds. Put on one zero, their energies agreed within 0.13 meV per atom in nine of ten, but about one magnetic run in fifty ended in another state."}, "notes": ["The moments are spins alone, and a site's is that within a sphere whose radius is about 0.4 of its atom's shortest bond.", "A label such as F1 counts that element's sites, in the structure's order.", "In our tests on five chlorides and bromides, the gap in r²SCAN with a U was up to 1.5 eV too narrow. We have tested no fluoride, whose gap may be several eV too narrow.", "With a U, an order of the d orbitals can distort a crystal far more than it really does."], "caution": "Some of these results are doubtful; see the notes after them.", "structure": {"cell": {"a": 5.827, "c": 8.525}, "sites": [["Rb", "4d", 0, 0.5, 0.25], ["Na", "2a", 0, 0, 0], ["Ni", "2b", 0, 0, 0.5], ["F", "4e", 0, 0, 0.2641], ["F", "8h", 0.2786, 0.2786, 0]], "relaxed_in": "r²SCAN+U (U = 2.4 eV on Ni)", "starting_structure": "a calculated one from the Materials Project"}, "values": {"magnetic_order": "ferromagnetic", "kind_of_order_is_decided_in_this_method": false, "net_moment_μB_per_formula_unit": 1.0, "magnetisation_T": 0.081, "site_moments_μB": {"Ni": 0.91, "F1": 0.07}, "list_of_orders": [{"order": "parallel spins", "energy_meV_per_magnetic_atom": 0}, {"order": "spins opposed in half of the Ni–Ni pairs at 5.83 Å and half at 5.93 Å", "energy_meV_per_magnetic_atom": 0.3}, {"order": "spins opposed in all of the Ni–Ni pairs at 5.83 Å and half at 5.93 Å", "energy_meV_per_magnetic_atom": 0.5}, {"order": "spins opposed in none of the Ni–Ni pairs at 5.83 Å and all at 5.93 Å", "energy_meV_per_magnetic_atom": 0.9}]}, "ground_state": {"method": "r²SCAN+U", "program": "dft", "energy_above_hull_meV_per_atom": 0}, "notes_on_the_results": {"notes": ["The magnetic order is undecided.", "By their coarse meshes of k-points, the list's energies can be several meV off.", "The lowest orders that were compared lie within 1 meV per magnetic atom of each other, so in this method the crystal would order only below about 10 K, if at all, unless other pairs of spins couple more strongly.", "The starting structure has space group Fm-3m with 10 atoms in the primitive cell.", "This is the lowest state found from nine collinear starts and from another calculation's result. The list's distances and energies, per Ni, are from rougher runs with fewer k-points, on one structure close to the final one.", "Parallel spins end 13.0 meV per Ni lower from a later start than from an earlier one, which may come from another structure, other moments or another filling of the orbitals.", "The electrons with a U may settle in several states, and this is the lowest that a search found in this cell. The orbitals with a U have less symmetry than the starting structure, and the atoms were free to follow.", "The search for the ground state also went on from the structure and moments of another calculation of this crystal, which had ended lower than its usual starts, and whose times aren't counted here. That calculation began from its own structure, in space group P4/mmm, which may have been a measured one."]}}